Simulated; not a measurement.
{"series": "Capture at the (+1/0) level of Al_C in diamond, alone and with a neighbouring defect", "what_changes": "the neighbour", "about": "These values are gathered from the members' own records, and the series may have further members that aren't given here. A pair of members is compared in the methods that have both. The methods disagree on it if two put it in opposite orders, each by more than any stated margin, and it's otherwise too close to tell if one is within that margin. Signs are counted likewise. A percentage is null where the mean size is within the margin. Agreement between methods doesn't show that they're right.", "quantities": [{"quantity": "the level above the valence band, in eV", "methods_and_checks": ["DFT, in supercells of 120 to 224 sites, with the screened hybrid HSE06, r²SCAN with 1/ε∞ of exact exchange (DD-r²SCAN), the middle-range hybrid HISS and plain r²SCAN. Each has its own band edges and its own curves, along the line between the two charges' minima. A small v is a vacancy. HSE06's levels passed their lab check, missing 55 measured ones, mostly in Si, Ge and GaN, by 0.13 eV on average (10% of the gap), while HISS's and r²SCAN's failed it. HSE06's differences within a host missed by 0.14 eV, nearly their own mean size, its only three in oxides were about 0.4 eV too shallow, and no gate oxide or silicon nitride was checked."], "members": [{"member": "Al_C", "note": "It's outside the gap in r²SCAN.", "HSE06": 0.07, "DD-r²SCAN": 0.17, "r²SCAN": -0.08}, {"member": "Al_C–v_C", "HSE06": 0.67, "DD-r²SCAN": 0.78, "HISS": 0.87, "r²SCAN": 0.32}, {"member": "Al_C–Be_C", "HSE06": 0.54, "DD-r²SCAN": 0.66, "HISS": 0.74}, {"member": "Al_C–B_C", "note": "Its own record has further notes. It's outside the gap in r²SCAN.", "HSE06": 0.03, "r²SCAN": -0.16}, {"member": "Al_C–N_C", "note": "Its own record has further notes. It's outside the gap in r²SCAN.", "HSE06": 0.04, "DD-r²SCAN": 0.16, "HISS": 0.17, "r²SCAN": -0.16}, {"member": "Al_C–O_C", "note": "Its own record has further notes.", "HSE06": 1.03, "DD-r²SCAN": 1.02, "HISS": 1.22, "r²SCAN": 0.54}, {"member": "Al_C–Al_C", "note": "Its own record has further notes. In Al_C–Al_C(+1), Al has left its site. In Al_C–Al_C(0), Al has left its site.", "HSE06": 0.53, "DD-r²SCAN": 0.65, "HISS": 0.69, "r²SCAN": 0.23}, {"member": "Al_C–Si_C", "note": "Its own record has further notes.", "HSE06": 2.61, "DD-r²SCAN": 2.77, "HISS": 2.87, "r²SCAN": 2.17}, {"member": "Al_C–S_C", "HSE06": 3.96, "DD-r²SCAN": 4.06, "HISS": 4.36, "r²SCAN": 3.41}, {"member": "Al_C–Ge_C", "note": "Its own record has further notes.", "HSE06": 2.52, "DD-r²SCAN": 2.61, "HISS": 2.78, "r²SCAN": 2.04}, {"member": "Al_C–As_C", "note": "Its own record has further notes.", "HSE06": 1.1, "DD-r²SCAN": 1.25, "HISS": 1.28, "r²SCAN": 0.76}, {"member": "Al_C–Sn_C", "note": "Its own record has further notes. In Al_C–Sn_C(+1), Al has left its site. In Al_C–Sn_C(0), Al has left its site.", "HSE06": 3.31, "DD-r²SCAN": 3.34, "HISS": 3.67, "r²SCAN": 2.69}]}, {"quantity": "the mean of the two charges' relaxation energies, in eV", "methods_and_checks": ["DFT, in supercells of 120 to 224 sites, with the screened hybrid HSE06, r²SCAN with 1/ε∞ of exact exchange (DD-r²SCAN), the middle-range hybrid HISS and plain r²SCAN. Each has its own band edges and its own curves, along the line between the two charges' minima. A small v is a vacancy. These missed their lab check: 20 in HSE06, mostly in GaN, were too large by 0.17 eV on average (53% of their mean), as an offset and not a factor, though changes within a host were good to 28%."], "members": [{"member": "Al_C", "note": "HSE06's rests on an extended curve.", "DD-r²SCAN": 0.2, "HISS": 0.27, "r²SCAN": 0.05}, {"member": "Al_C–v_C", "HSE06": 0.14, "DD-r²SCAN": 0.18, "HISS": 0.27, "r²SCAN": 0.04}, {"member": "Al_C–Be_C", "note": "r²SCAN's rests on an extended curve.", "DD-r²SCAN": 0.28, "HISS": 0.36, "r²SCAN": 0.16}, {"member": "Al_C–B_C", "note": "Its own record has further notes.", "HSE06": 0.21, "DD-r²SCAN": 0.22, "r²SCAN": 0.06}, {"member": "Al_C–N_C", "note": "Its own record has further notes.", "DD-r²SCAN": 0.2, "HISS": 0.28, "r²SCAN": 0.06}, {"member": "Al_C–O_C", "note": "Its own record has further notes.", "HSE06": 0.92, "DD-r²SCAN": 0.94, "HISS": 1.18, "r²SCAN": 0.74}, {"member": "Al_C–Al_C", "note": "Its own record has further notes. In Al_C–Al_C(+1), Al has left its site. In Al_C–Al_C(0), Al has left its site.", "DD-r²SCAN": 0.28, "HISS": 0.36}, {"member": "Al_C–Si_C", "note": "Its own record has further notes.", "HSE06": 1.03, "DD-r²SCAN": 1.04, "HISS": 1.17, "r²SCAN": 0.94}, {"member": "Al_C–S_C", "HSE06": 0.71, "DD-r²SCAN": 0.71, "HISS": 0.8, "r²SCAN": 0.57}, {"member": "Al_C–Ge_C", "note": "Its own record has further notes.", "HSE06": 0.77, "DD-r²SCAN": 0.78, "HISS": 0.86, "r²SCAN": 0.7}, {"member": "Al_C–As_C", "note": "Its own record has further notes.", "HSE06": 0.54, "DD-r²SCAN": 0.56, "HISS": 0.61, "r²SCAN": 0.49}, {"member": "Al_C–Sn_C", "note": "Its own record has further notes. In Al_C–Sn_C(+1), Al has left its site. In Al_C–Sn_C(0), Al has left its site.", "HSE06": 1.3, "DD-r²SCAN": 1.37, "HISS": 1.46, "r²SCAN": 1.25}]}, {"quantity": "the classical barrier to capturing an electron, in eV, where the level is in the gap and the curves give one under 2.5", "methods_and_checks": ["DFT, in supercells of 120 to 224 sites, with the screened hybrid HSE06, r²SCAN with 1/ε∞ of exact exchange (DD-r²SCAN), the middle-range hybrid HISS and plain r²SCAN. Each has its own band edges and its own curves, along the line between the two charges' minima. A small v is a vacancy. These missed their lab check: half of 16 in HSE06 were 0.12 to 2.3 eV where the measured activation energy is under 0.09, so a high one doesn't show that the real capture is slow."], "members": [{"member": "Al_C", "note": "HSE06's is over 2.5."}, {"member": "Al_C–v_C", "note": "HSE06's is over 2.5."}, {"member": "Al_C–Be_C", "note": "HSE06's is over 2.5."}, {"member": "Al_C–B_C", "note": "Its own record has further notes. HSE06's is over 2.5."}, {"member": "Al_C–N_C", "note": "Its own record has further notes. HSE06's is over 2.5."}, {"member": "Al_C–O_C", "note": "Its own record has further notes. HSE06's is not found, as the level stops moving."}, {"member": "Al_C–Al_C", "note": "Its own record has further notes. In Al_C–Al_C(+1), Al has left its site. In Al_C–Al_C(0), Al has left its site. HSE06's is over 2.5."}, {"member": "Al_C–Si_C", "note": "Its own record has further notes. HSE06's rests on an extended curve."}, {"member": "Al_C–S_C", "note": "HSE06's is not found, as too few points count."}, {"member": "Al_C–Ge_C", "note": "Its own record has further notes. HSE06's is not found, as too few points count."}, {"member": "Al_C–As_C", "note": "Its own record has further notes. HSE06's is over 2.5."}, {"member": "Al_C–Sn_C", "note": "Its own record has further notes. In Al_C–Sn_C(+1), Al has left its site. In Al_C–Sn_C(0), Al has left its site. HSE06's, DD-r²SCAN's, HISS's and r²SCAN's rest on an extended curve.", "HSE06": 0.0, "DD-r²SCAN": 0.0, "HISS": 0.0, "r²SCAN": 0.01}]}, {"quantity": "the classical barrier to capturing a hole, in eV, where the level is in the gap and the curves give one under 2.5", "methods_and_checks": ["DFT, in supercells of 120 to 224 sites, with the screened hybrid HSE06, r²SCAN with 1/ε∞ of exact exchange (DD-r²SCAN), the middle-range hybrid HISS and plain r²SCAN. Each has its own band edges and its own curves, along the line between the two charges' minima. A small v is a vacancy. These missed their lab check: half of 16 in HSE06 were 0.12 to 2.3 eV where the measured activation energy is under 0.09, so a high one doesn't show that the real capture is slow."], "members": [{"member": "Al_C", "note": "HISS's rests on an extended curve.", "HSE06": 0.02, "DD-r²SCAN": 0.0, "HISS": 0.01}, {"member": "Al_C–v_C", "note": "HSE06's rests on an extended curve."}, {"member": "Al_C–Be_C", "note": "DD-r²SCAN's and HISS's rest on an extended curve.", "r²SCAN": 0.0}, {"member": "Al_C–B_C", "note": "Its own record has further notes. DD-r²SCAN's rests on an extended curve.", "HSE06": 0.04, "DD-r²SCAN": 0.0, "HISS": 0.02}, {"member": "Al_C–N_C", "note": "Its own record has further notes. DD-r²SCAN's rests on an extended curve.", "HSE06": 0.03, "DD-r²SCAN": 0.0, "HISS": 0.01}, {"member": "Al_C–O_C", "note": "Its own record has further notes. HSE06's is not found, as the level stops moving.", "r²SCAN": 0.02}, {"member": "Al_C–Al_C", "note": "Its own record has further notes. In Al_C–Al_C(+1), Al has left its site. In Al_C–Al_C(0), Al has left its site. HSE06's, DD-r²SCAN's, HISS's and r²SCAN's rest on an extended curve."}, {"member": "Al_C–Si_C", "note": "Its own record has further notes. HSE06's is over 2.5."}, {"member": "Al_C–S_C", "note": "HSE06's is over 2.5."}, {"member": "Al_C–Ge_C", "note": "Its own record has further notes. HSE06's is over 2.5. r²SCAN's rests on an extended curve."}, {"member": "Al_C–As_C", "note": "Its own record has further notes. HSE06's, DD-r²SCAN's, HISS's and r²SCAN's rest on an extended curve.", "r²SCAN": 0.06}, {"member": "Al_C–Sn_C", "note": "Its own record has further notes. In Al_C–Sn_C(+1), Al has left its site. In Al_C–Sn_C(0), Al has left its site. HSE06's is not found, as the level stops moving."}]}]}